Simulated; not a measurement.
{"formula": "La6FeIn2", "space_group": "P-62m", "property": "altermagnetism and spin splitting", "method": {"name": "r²SCAN", "program": "dft", "known_error": "Its classing of a given order agreed with a second analysis for all 137 antiferromagnets in our tests, so it is as sure as the calculated order and structure."}, "notes": ["The remaining notes are on the crystal's structure and ground state.", "r²SCAN puts the magnetic metals Cr, Fe and Co too low in energy beside many of their compounds, so one that has been made can seem unstable, most of all where that element is among its competing phases.", "r²SCAN can give a metal moments that are too large, or that the real one lacks, and can choose the wrong order."], "caution": "The crystal's structure or ground state is in some doubt; see the notes after the results.", "values": {"is_altermagnet": false, "largest_spin_moment_within_a_sphere_μB": 2.69}, "structure": {"cell": {"a": 8.437, "c": 4.669}, "sites": [["La", "3f", 0.4156, 0, 0], ["La", "3g", 0.774, 0, 0.5], ["Fe", "1a", 0, 0, 0], ["In", "2d", "1/3", "2/3", 0.5]], "relaxed_in": "r²SCAN", "starting_structure": "a calculated one from the Alexandria database"}, "ground_state": {"method": "r²SCAN", "program": "dft", "energy_above_hull_meV_per_atom": 72, "magnetic_order": "antiferromagnetic"}, "notes_on_the_results": {"notes": ["In the calculated order, spins are opposed in all of the Fe–Fe pairs at 4.67 Å. The real crystal's pattern can be another.", "It isn't an altermagnet, since a translation takes one spin's atoms to the other's, which makes the two spins' bands the same at every k-point. None of the orders that were searched is one.", "The remaining notes are on the crystal's structure and ground state.", "The crystal's relaxation moved far from the starting structure.", "In its magnetic order, a distortion shifts atoms by up to 0.02 Å, which is averaged out in the structure that is given."]}}